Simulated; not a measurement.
{"formula": "Sr3Al4O9", "space_group": "P-1", "property": "surface energy and band edges", "of": {"face": "(1 0 0)", "termination": "O, with Sr at 0.16 Å beneath it as cut"}, "method": {"name": "r²SCAN on a slab, with HSE06 for the band edges that are marked so", "program": "dft", "known_error": "In our tests on ten faces, ionisation energies were on average 0.4 eV off in HSE06 and 0.8 in r²SCAN, and up to 1.1 and 1.7 too low (MgO), and seven faces' affinities 0.3 and 0.4 eV off on average, and up to 0.9 and 1.2; the surface energy is untested."}, "notes": ["The band edges are the crystal's own, and leave out the face's states in the gap.", "The cut breaks 13.3 Sr–O (2.37 to 3.03 Å) bonds per nm², for the two new faces together.", "The slab is bare and stoichiometric. A learned potential (PET-OMat) chose its cut and starting positions, from which r²SCAN relaxed it, with its middle held. A reconstruction may have been missed.", "The remaining notes are on the crystal's structure and ground state.", "The gap in r²SCAN is typically 20 to 30% too narrow, by our tests."], "caution": "Some of these results are doubtful; see the notes after them.", "values": {"surface_energy_J_per_m2": 0.85, "ionisation_energy_eV": 5.45, "electron_affinity_eV": 0.92, "ionisation_energy_hse06_eV": 6.2, "electron_affinity_hse06_eV": 0.64, "gap_at_face_eV": 3.85, "filled_surface_states_above_valence_top_eV": 0.31, "empty_surface_states_below_conduction_bottom_eV": 0.37, "tensile_surface_stress_averaged_over_directions_N_per_m": 0.5, "outer_atoms_move_out_from_slab_middle_A": {"O": -0.09}}, "structure": {"cell": {"a": 6.631, "b": 7.902, "c": 9.542, "alpha": 84.87, "beta": 73.1, "gamma": 73.84}, "sites": [["Sr", "2i", 0.0526, 0.0564, 0.1901], ["Sr", "2i", 0.1812, 0.5686, 0.1693], ["Sr", "2i", 0.3081, 0.2129, 0.4568], ["Al", "2i", 0.2556, 0.7386, 0.4395], ["Al", "2i", 0.3306, 0.5546, 0.7354], ["Al", "2i", 0.3986, 0.1757, 0.8008], ["Al", "2i", 0.4335, 0.8121, 0.9189], ["O", "2i", 0.0265, 0.8097, 0.3748], ["O", "2i", 0.2056, 0.7211, 0.6301], ["O", "2i", 0.2137, 0.3771, 0.7786], ["O", "2i", 0.2586, 0.0194, 0.8881], ["O", "2i", 0.297, 0.6557, 0.901], ["O", "2i", 0.3024, 0.2384, 0.1959], ["O", "2i", 0.3904, 0.5237, 0.3621], ["O", "2i", 0.4152, 0.8036, 0.1064], ["O", "2i", 0.4347, 0.8818, 0.3816]], "relaxed_in": "r²SCAN", "starting_structure": "a guess, made by putting other elements into another crystal's structure, and relaxing or resizing it with learned potentials", "slab": {"atoms": 96, "thickness_A": 18.4, "surface_cell": {"a": 7.9, "b": 9.54, "gamma": 84.9}}}, "ground_state": {"method": "r²SCAN", "program": "dft", "energy_above_hull_meV_per_atom": 0, "magnetic_order": "none"}, "notes_on_the_results": {"notes": ["The lowest of the face's empty states lies only 1.29 eV under the vacuum level, and so may reach well outside the face.", "The surface stress isn't converged with thickness: a thinner slab gives 0.3 N/m."]}, "run_times": {"this_property": ["The learned potential PET-OMat, first guess at the structure, which DFT may not use (32 atoms): 13 s on 4 vCPUs (AMD EPYC).", "The learned potential PET-OMat, screening and relaxations of candidate slabs, 4 runs: from 2.4 min (at most 128 atoms, 1 face) to 14 min (at most 128 atoms, 16 faces) on 16 vCPUs, summing to 28 min.", "r²SCAN relaxation in a fixed cell, 6 runs (cell with vacuum): from 27 s (64 atoms, 9 k-points, 5 steps) to 70 s (96 atoms, 6 k-points, 6 steps) on 16 vCPUs (AMD EPYC), summing to 5.1 min.", "r²SCAN single point, 13 runs: from 9 s (32 atoms, 36 k-points) to 87 s (96 atoms, 9 k-points, cell with vacuum) on 16 vCPUs (AMD EPYC), summing to 7.5 min.", "r²SCAN single point with band energies, 3 runs (96 atoms, cell with vacuum): from 81 s (9 k-points, bands at 17 k-points) to 2.4 min (12 k-points, bands at 17 k-points) on 16 vCPUs (AMD EPYC), summing to 6.1 min.", "r²SCAN single point with band energies, 2 runs (32 atoms, bands at 1 k-point): 14 s (18 k-points) and 17 s (12 k-points) on 4 vCPUs (AMD EPYC).", "HSE06 single point with band energies (32 atoms, 12 k-points, bands at 1 k-point): 25 s on 16 vCPUs (AMD EPYC).", "HSE06 single point, 3 runs (64 atoms, 4 k-points, cell with vacuum): 14 to 33 min each on 16 vCPUs (AMD EPYC), summing to 62 min.", "Together these used 29 vCPU-hours.", "These runs were for 3 cuts of its faces together."]}}